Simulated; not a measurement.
{"series": "H replaced by X (0.8 per nm², or 1/9 for each (1×1) cell of the unreconstructed face), on Ge(111), with one H on each top Ge atom", "what_changes": "the halogen X", "about": "These values are gathered from the members' own records, and the series may have further members that aren't given here. A pair of members is compared in the methods that have both. The methods disagree on it if two put it in opposite orders, each by more than any stated margin, and it's otherwise too close to tell if one is within that margin. Signs are counted likewise. A percentage is null where the mean size is within the margin. Agreement between methods doesn't show that they're right.", "quantities": [{"quantity": "the mean energy of H(surface) + HX(g) → X(surface) + H₂(g), in eV", "methods_and_checks": ["r²SCAN+rVV10, on the lowest structures that a search on learned potentials and DFT's relaxations found. A mean or a change counts from the starting surface. RPBE, rev-vdW-DF2 and HSE06 are single points on the r²SCAN+rVV10 structures and lattice, and of those only rev-vdW-DF2 has dispersion. The cell keeps the untreated lattice, so a modified layer can be strained. Energies have no zero-point, thermal or spin–orbit terms, and none is a barrier. Against measurements, r²SCAN+rVV10 overbound atoms on metals by a mean 12% of their bonds (28% for halogens), where RPBE erred by 5%, and its shifts of levels were off by 38%. Both missed our marks. No binding energy was checked on a semiconductor."], "members": [{"member": "F", "note": "The added atoms lie on the surface, and break none of its back bonds.", "r²SCAN+rVV10": -0.42, "RPBE": -0.34, "rev-vdW-DF2": -0.43, "HSE06": -0.22}, {"member": "Cl", "note": "The added atoms lie on the surface, and break none of its back bonds.", "r²SCAN+rVV10": -0.75, "RPBE": -0.58, "rev-vdW-DF2": -0.78, "HSE06": -0.55}, {"member": "Br", "note": "The added atoms lie on the surface, and break none of its back bonds.", "r²SCAN+rVV10": -0.94, "RPBE": -0.73, "rev-vdW-DF2": -0.96, "HSE06": -0.72}, {"member": "I", "note": "The added atoms lie on the surface, and break none of its back bonds.", "r²SCAN+rVV10": -1.07, "RPBE": -0.8, "rev-vdW-DF2": -1.09, "HSE06": -0.82}], "agreement": {"margin": 0.03, "all methods": {"on_each_member's_sign": {"agree": 4, "disagree": 0}, "on_each_pair's_order": {"agree": 6, "disagree": 0}}, "RPBE against r²SCAN+rVV10": {"on_each_member's_sign": {"agree": 4, "disagree": 0}, "on_each_pair's_order": {"agree": 6, "disagree": 0}, "mean_difference": 0.182, "mean_absolute_difference_as_percent_of_the_mean_size": 23.0, "mean_absolute_difference_in_changes_between_members_as_percent_of_their_mean_size": 28.5}, "rev-vdW-DF2 against r²SCAN+rVV10": {"on_each_member's_sign": {"agree": 4, "disagree": 0}, "on_each_pair's_order": {"agree": 6, "disagree": 0}, "mean_difference": -0.02, "mean_absolute_difference_as_percent_of_the_mean_size": 2.5, "mean_absolute_difference_in_changes_between_members_as_percent_of_their_mean_size": 2.8}, "HSE06 against r²SCAN+rVV10": {"on_each_member's_sign": {"agree": 4, "disagree": 0}, "on_each_pair's_order": {"agree": 6, "disagree": 0}, "mean_difference": 0.217, "mean_absolute_difference_as_percent_of_the_mean_size": 27.4, "mean_absolute_difference_in_changes_between_members_as_percent_of_their_mean_size": 7.9}}}, {"quantity": "the rise of the vacuum level over the slab's inside, in eV", "methods_and_checks": ["r²SCAN+rVV10, on the lowest structures that a search on learned potentials and DFT's relaxations found. A mean or a change counts from the starting surface. RPBE, rev-vdW-DF2 and HSE06 are single points on the r²SCAN+rVV10 structures and lattice, and of those only rev-vdW-DF2 has dispersion. The cell keeps the untreated lattice, so a modified layer can be strained. Energies have no zero-point, thermal or spin–orbit terms, and none is a barrier. Against measurements, r²SCAN+rVV10 overbound atoms on metals by a mean 12% of their bonds (28% for halogens), where RPBE erred by 5%, and its shifts of levels were off by 38%. Both missed our marks. No binding energy was checked on a semiconductor."], "members": [{"member": "F", "r²SCAN+rVV10": 0.31, "RPBE": 0.29, "rev-vdW-DF2": 0.29, "HSE06": 0.32}, {"member": "Cl", "r²SCAN+rVV10": 0.31, "RPBE": 0.3, "rev-vdW-DF2": 0.3, "HSE06": 0.32}, {"member": "Br", "r²SCAN+rVV10": 0.3, "RPBE": 0.28, "rev-vdW-DF2": 0.28, "HSE06": 0.31}, {"member": "I", "r²SCAN+rVV10": 0.27, "RPBE": 0.25, "rev-vdW-DF2": 0.25, "HSE06": 0.28}], "agreement": {"margin": 0.03, "all methods": {"on_each_member's_sign": {"agree": 4, "disagree": 0}, "on_each_pair's_order": {"agree": 2, "disagree": 0, "too_close_to_tell": 4}}, "RPBE against r²SCAN+rVV10": {"on_each_member's_sign": {"agree": 4, "disagree": 0}, "on_each_pair's_order": {"agree": 2, "disagree": 0, "too_close_to_tell": 4}, "mean_difference": -0.0175, "mean_absolute_difference_as_percent_of_the_mean_size": 5.9, "mean_absolute_difference_in_changes_between_members_as_percent_of_their_mean_size": null}, "rev-vdW-DF2 against r²SCAN+rVV10": {"on_each_member's_sign": {"agree": 4, "disagree": 0}, "on_each_pair's_order": {"agree": 2, "disagree": 0, "too_close_to_tell": 4}, "mean_difference": -0.0175, "mean_absolute_difference_as_percent_of_the_mean_size": 5.9, "mean_absolute_difference_in_changes_between_members_as_percent_of_their_mean_size": null}, "HSE06 against r²SCAN+rVV10": {"on_each_member's_sign": {"agree": 4, "disagree": 0}, "on_each_pair's_order": {"agree": 2, "disagree": 0, "too_close_to_tell": 4}, "mean_difference": 0.01, "mean_absolute_difference_as_percent_of_the_mean_size": 3.4, "mean_absolute_difference_in_changes_between_members_as_percent_of_their_mean_size": null}}}, {"quantity": "the energy to take off GeX(g), in eV", "methods_and_checks": ["r²SCAN+rVV10. Each value is one local removal from the lowest structure that a search found, with ligands from within 5 Å. What stays behind was only relaxed, so a value is an upper bound, and can jump by several eV between members with the atom that was within reach and how well its hole heals. All the methods share those structures, so their agreement doesn't make such a jump a trend in etching. None has been checked against a measurement. RPBE, rev-vdW-DF2 and HSE06 are single points on the r²SCAN+rVV10 structures and lattice, and of those only rev-vdW-DF2 has dispersion. The cell keeps the untreated lattice, so a modified layer can be strained. Energies have no zero-point, thermal or spin–orbit terms, and none is a barrier."], "members": [{"member": "F", "note": "Bonds cut: 3 Ge–Ge. It had 1 of its 1 ligand already. Its own record lists a doubt.", "r²SCAN+rVV10": 4.91, "RPBE": 3.46, "rev-vdW-DF2": 3.99, "HSE06": 4.77}, {"member": "Cl", "note": "Bonds cut: 3 Ge–Ge. It had 1 of its 1 ligand already. Its own record lists a doubt.", "r²SCAN+rVV10": 5.02, "RPBE": 3.47, "rev-vdW-DF2": 4.13, "HSE06": 4.81}, {"member": "Br", "note": "Bonds cut: 3 Ge–Ge. It had 1 of its 1 ligand already. Its own record lists a doubt.", "r²SCAN+rVV10": 5.06, "RPBE": 3.47, "rev-vdW-DF2": 4.17, "HSE06": 4.83}, {"member": "I", "note": "Bonds cut: 3 Ge–Ge. It had 1 of its 1 ligand already. Its own record lists a doubt.", "r²SCAN+rVV10": 5.12, "RPBE": 3.47, "rev-vdW-DF2": 4.23, "HSE06": 4.85}], "agreement": {"margin": 0.03, "all methods": {"on_each_member's_sign": {"agree": 4, "disagree": 0}, "on_each_pair's_order": {"agree": 0, "disagree": 0, "too_close_to_tell": 6}}, "RPBE against r²SCAN+rVV10": {"on_each_member's_sign": {"agree": 4, "disagree": 0}, "on_each_pair's_order": {"agree": 0, "disagree": 0, "too_close_to_tell": 6}, "mean_difference": -1.56, "mean_absolute_difference_as_percent_of_the_mean_size": 31.0, "mean_absolute_difference_in_changes_between_members_as_percent_of_their_mean_size": 95.5}, "rev-vdW-DF2 against r²SCAN+rVV10": {"on_each_member's_sign": {"agree": 4, "disagree": 0}, "on_each_pair's_order": {"agree": 6, "disagree": 0}, "mean_difference": -0.897, "mean_absolute_difference_as_percent_of_the_mean_size": 17.9, "mean_absolute_difference_in_changes_between_members_as_percent_of_their_mean_size": 13.4}, "HSE06 against r²SCAN+rVV10": {"on_each_member's_sign": {"agree": 4, "disagree": 0}, "on_each_pair's_order": {"agree": 4, "disagree": 0, "too_close_to_tell": 2}, "mean_difference": -0.213, "mean_absolute_difference_as_percent_of_the_mean_size": 4.2, "mean_absolute_difference_in_changes_between_members_as_percent_of_their_mean_size": 61.2}}}]}